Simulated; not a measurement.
{"formula": "Sc3Au9Zn2", "space_group": "Immm", "property": "Mössbauer parameters", "of": {"nucleus": "197Au"}, "method": {"name": "r²SCAN", "program": "dft", "known_error": "Those of linear gold(I) were 11 to 38% too small, and those of square-planar gold(III) up to 1.9 mm/s off, most of all where the measured one is near zero."}, "notes": ["Spin–orbit coupling is left out, which can move the gradients at and beside Au. In our tests it moved some heavy elements' by next to nothing, and Bi's in Bi₂Se₃ by over half.", "Where the asymmetry is near 1, the signs and Vzz's axis say little.", "The line was fitted to shifts from −1.47 to +2.45 mm/s, so one outside that range may be further off."], "caution": "The crystal's structure or ground state is in some doubt; see the notes after the results.", "structure": {"cell": {"a": 3.531, "b": 11.543, "c": 12.599}, "sites": [["Sc", "2a", 0, 0, 0], ["Sc", "4i", 0, 0, 0.2864], ["Au", "2d", 0.5, 0, 0.5], ["Au", "8l", 0, 0.3151, 0.1589], ["Au", "8l", 0, 0.3768, 0.3732], ["Zn", "4h", 0, 0.1831, 0.5]], "relaxed_in": "r²SCAN", "starting_structure": "a guess, made by putting other elements into a known structure and scaling its cell"}, "values": {"sites": {"Au1": {"isomer_shift_mm_per_s": null, "quadrupole_splitting_mm_per_s": 1.61, "Vzz_1e21_V_per_m2": 15.1, "asymmetry": 0.25, "Vzz_axis": "along a"}, "Au2": {"isomer_shift_mm_per_s": null, "quadrupole_splitting_mm_per_s": 1.11, "Vzz_1e21_V_per_m2": 10.2, "asymmetry": 0.33, "Vzz_axis": "along a"}, "Au3": {"isomer_shift_mm_per_s": null, "quadrupole_splitting_mm_per_s": -2.34, "Vzz_1e21_V_per_m2": -19.4, "asymmetry": 0.94, "Vzz_axis": "towards a neighbouring Au"}}}, "ground_state": {"method": "r²SCAN", "program": "dft", "energy_above_hull_meV_per_atom": 111, "magnetic_order": "none"}, "notes_on_the_results": {"notes": ["The parameters are for atoms at rest. Velocities are for the γ ray of 77.3 keV. The splitting has the sign of eQVzz, for the ground level's tabulated quadrupole moment Q of +547 mb (Stone, IAEA, INDC(NDS)-0833, 2021). A site's number counts its element's sites in the structure's order.", "At Au1 the isomer shift comes out as +1.67 mm/s.", "At Au2 the isomer shift comes out as +3.50 mm/s.", "At Au3 the isomer shift comes out as +4.38 mm/s.", "By Löwdin's projections in the DFT code, Au1's d orbitals hold 9.75 electrons, and dxy + dx²−y² − (dxz + dyz)/2 − dz² is −0.01, with z along the axis of Vzz; Au2's d orbitals hold 9.72 electrons, and dxy + dx²−y² − (dxz + dyz)/2 − dz² is 0.00, with z along the axis of Vzz; Au3's d orbitals hold 9.67 electrons, and dxy + dx²−y² − (dxz + dyz)/2 − dz² is 0.00, with z along the axis of Vzz. These counts move charge from anions to cations, so they compare only between sites with like neighbours, and to about 0.03 electron. A positive imbalance makes Vzz more positive, but uneven p orbitals, which aren't counted, often outweigh it.", "The isomer shift is against a source in Pt, from the density at the nucleus by a straight line that is fitted to the measured shifts of 12 sites. It misses those by nearly a fifth of their range, so the shift isn't given as a value.", "The remaining notes are on the crystal's structure and ground state.", "The crystal's relaxation moved far from the starting structure."]}, "run_times": {"this_property": ["r²SCAN single point with electric field gradients (14 atoms, 768 k-points): 84 s on 4 vCPUs (Intel Xeon).", "r²SCAN single point with electric field gradients on a coarser k-mesh as a check (14 atoms, 375 k-points): 44 s on 4 vCPUs (Intel Xeon).", "r²SCAN single point (14 atoms, 375 k-points): 26 s on 16 vCPUs (Intel Xeon).", "Together these used 15 vCPU-minutes."]}}